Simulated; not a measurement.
{"formula": "RbTlI2", "space_group": "P4/mmm", "property": "electric field gradients and quadrupole couplings", "method": {"name": "r²SCAN+rVV10", "program": "dft", "known_error": "In our tests on 74 crystals, 83 quadrupole couplings of various elements lay typically 10% from the measured ones, and within 25% four times in five, though small ones can be far off."}, "notes": ["The gradients are for atoms at rest. Vzz is the tensor's principal value of largest size. A coupling is the size of eQVzz/h, for the isotope's tabulated quadrupole moment Q (Stone, IAEA, INDC(NDS)-0833, 2021).", "Spin–orbit coupling is left out, which can move the gradients at and beside Tl and I. In our tests it moved some heavy elements' by next to nothing, and Bi's in Bi₂Se₃ by over half.", "We haven't compared a gradient at Tl with measurement, so the known error doesn't cover it.", "The remaining notes are on the crystal's structure and ground state.", "Without spin–orbit coupling, the gap in r²SCAN+rVV10 of a halide of Tl or Pb is typically about 10% too narrow.", "With spin–orbit coupling a gap in r²SCAN+rVV10 is usually too narrow, so it needn't be nearer the real one than the gap without."], "caution": "Some of these results are doubtful; see the notes after them.", "values": {"sites": {"Rb": {"Vzz_1e21_V_per_m2": 0.27, "asymmetry": 0.0, "isotope": "87Rb", "quadrupole_coupling_size_MHz": 0.885, "highest_NQR_line_MHz": 0.442}, "Tl": {"Vzz_1e21_V_per_m2": 0.01, "asymmetry": 0.0}, "I": {"Vzz_1e21_V_per_m2": -8.45, "asymmetry": 0.86, "Vzz_axis": "at right angles to c", "isotope": "127I", "quadrupole_coupling_size_MHz": 141, "highest_NQR_line_MHz": 38.0}}}, "structure": {"cell": {"a": 6.024, "c": 4.278}, "sites": [["Rb", "1a", 0, 0, 0], ["Tl", "1c", 0.5, 0.5, 0], ["I", "2e", 0, 0.5, 0.5]], "relaxed_in": "r²SCAN+rVV10", "starting_structure": "a calculated one from the Alexandria database"}, "ground_state": {"method": "r²SCAN+rVV10", "program": "dft", "energy_above_hull_meV_per_atom": 9, "magnetic_order": "none"}, "notes_on_the_results": {"notes": ["By Löwdin's projections, I's p orbital along the axis of Vzz holds 1.91 electrons, and the two across it 1.79 each on average. These counts move charge from anions to cations, so they compare only between sites with like neighbours, and to about 0.03 electron. In our tests an imbalance of under 0.2 electron followed the gradient poorly.", "Where the asymmetry is near 1, Vzz's sign and axis say little."]}, "run_times": {"this_property": ["r²SCAN+rVV10 single point with electric field gradients (4 atoms, 216 k-points): 8 s on 4 vCPUs (Intel Xeon).", "r²SCAN+rVV10 single point (4 atoms, 216 k-points): 4 s on 4 vCPUs (AMD EPYC).", "Together these used 48 vCPU-seconds."]}}